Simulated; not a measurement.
{"formula": "CaRuVO6", "space_group": "P-31c", "property": "magnetic ground state among collinear orders", "method": {"name": "r²SCAN", "program": "dft", "known_error": "On insulators without a U in our tests, it told rightly whether a magnet has a net moment or is an antiferromagnet in 124 of 135, missed measured ordered moments by 0.4 μB on average, and gave an order to 9 of 22 that really have none. Its competing phases and elements may have used any of our builds. Put on one zero, their energies agreed within 0.13 meV per atom in nine of ten, but about one magnetic run in fifty ended in another state."}, "notes": ["The moments are spins alone, and a site's is that within a sphere whose radius is about 0.4 of its atom's shortest bond. That holds only a third to three quarters of a 4d or 5d ion's spin."], "caution": "Some of these results are doubtful; see the notes after them.", "structure": {"cell": {"a": 5.047, "c": 9.973}, "sites": [["Ca", "2b", 0, 0, 0], ["Ru", "2c", "1/3", "2/3", 0.25], ["V", "2d", "2/3", "1/3", 0.25], ["O", "12i", 0.0096, 0.3773, 0.6453]], "relaxed_in": "r²SCAN", "starting_structure": "a calculated one from the Alexandria database"}, "values": {"magnetic_order": "antiferromagnetic", "kind_of_order_is_decided_in_this_method": true, "net_moment_μB_per_formula_unit": 0.0, "site_moments_μB": {"Ru": [1.53, -1.53], "O": [0.1, -0.1]}, "list_of_orders": [{"order": "the ground state's order (spins opposed in 2/3 of the Ru–Ru pairs at 5.04 Å and 2/3 at 5.78 Å)", "energy_meV_per_magnetic_atom": -17.5}, {"order": "spins opposed in 2/3 of the Ru–Ru pairs at 5.04 Å and half at 5.78 Å", "energy_meV_per_magnetic_atom": -17.2}, {"order": "spins opposed in 2/3 of the Ru–Ru pairs at 5.04 Å and 1/3 at 5.78 Å", "energy_meV_per_magnetic_atom": -16.9}, {"order": "spins opposed in none of the Ru–Ru pairs at 5.04 Å and all at 5.78 Å", "energy_meV_per_magnetic_atom": -3.6}, {"order": "parallel spins", "energy_meV_per_magnetic_atom": 0}]}, "ground_state": {"method": "r²SCAN", "program": "dft", "energy_above_hull_meV_per_atom": 67}, "notes_on_the_results": {"notes": ["By their coarse meshes of k-points, the list's energies can be several meV off.", "Spins are opposed in 2/3 of the Ru–Ru pairs at 5.05 Å and in 2/3 at 5.78 Å. The spins form alternating (110) layers, 2.5 Å apart.", "This is the lowest state found from seven collinear starts. The list's distances and energies, per Ru, are from rougher runs with fewer k-points, on the structure relaxed from parallel spins. With the two compared states relaxed and with the full k-points, this state lies 18.2 meV per Ru below parallel spins. The list leaves out further states, from −1.8 up.", "By our own fit to the orders' energies, the Ru–Ru pairs at 5.04 Å favour opposed spins, yet this order has 1/3 of them parallel. So a non-collinear order, which this search leaves out, may be lower.", "Without a U, the gap in r²SCAN of a compound with moments on an open d shell can be several times too narrow.", "The ground state leaves out spin–orbit coupling, which is strong on Ru, and can change or remove the moments, and with them the order and any gap."]}}